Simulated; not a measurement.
{"formula": "BaFe2Se3", "space_group": "Pnma", "property": "relaxed structure and ground state", "method": {"name": "AM05", "program": "VASP 6.6.1", "in_general": "The crystal is relaxed with density functional theory in VASP, a plane-wave PAW code, using AM05, a GGA functional, with spin. DFT starts from a learned potential's guess (PET-MAD or PET-OMat) where that lies near the starting structure, and from the starting structure too where the guess goes far. A few collinear magnetic orders are tried wherever a moment survives, and the relaxation keeps the starting symmetry unless such an order lowers it. All this is at 0 K, for perfectly ordered crystals, without zero-point energy, spin–orbit coupling, a Hubbard U or long-range dispersion forces. VASP gives the energies, forces and stresses, and our own optimiser moves the atoms and the cell, with the stress corrected for the finite cutoff.", "caveats": ["The ground state's runs didn't search the filling of the open d or f shell, so a state of lower energy, perhaps with a gap, may have been missed."]}, "values": {"volume_Å3_per_atom": 22.81, "density_g_per_cm3": 5.9, "formation_energy_eV_per_atom": -0.827, "band_gap_eV": 0.0, "magnetic_order": "antiferromagnetic", "net_spin_moment_μB_per_formula_unit": 0.0, "largest_atomic_spin_moment_μB": 2.06}, "structure": {"cell": {"a": 11.559, "b": 5.306, "c": 8.926}, "sites": [["Ba", "4c", 0.1861, 0.25, 0.022], ["Fe", "8d", 0.0065, 0.0012, 0.3503], ["Se", "4c", 0.1156, 0.25, 0.5095], ["Se", "4c", 0.3577, 0.25, 0.7297], ["Se", "4c", 0.3945, 0.25, 0.3092]], "relaxed_in": "AM05", "starting_structure": "a measured one from the Crystallography Open Database", "before_relaxation": {"space_group": "Pnma", "cell": {"a": 12, "b": 5.471, "c": 9.216}, "sites": [["Ba", "4c", 0.1841, 0.25, 0.0106], ["Fe", "8d", 0.0053, 0.0007, 0.3546], ["Se", "4c", 0.1273, 0.25, 0.5071], ["Se", "4c", 0.3569, 0.25, 0.7305], ["Se", "4c", 0.3981, 0.25, 0.3174]]}}, "measured": ["Measured at 300 K: a = 12.000 Å, b = 5.471 Å and c = 9.216 Å (Caron et al., Physical Review B, 2011; COD 1504313). The relaxed volume is 9.5% smaller. In the measured cell, the relaxed fractional coordinates put every atom within 0.15 Å of its measured place."], "notes_on_the_results": {"notes": ["Relaxed BaFe₂Se₃: space group Pnma, 24 atoms in the primitive cell, 22.81 Å³ per atom, 5.90 g/cm³", "Neighbours: Ba has 9 Se at 3.28 to 3.69 Å [2 more Se at 4.41 to 4.43 Å]. Fe has 4 Se (2 at 2.31, 1 at 2.32 and 1 at 2.33 Å) and 3 Fe (1 at 2.64, 1 at 2.67 and 1 at 2.68 Å) [FeSe₄ tetrahedron, angles 104 to 115°]. Se1 has 4 Fe at 2.31 Å and 2 Ba at 3.51 Å. Se2 has 2 Fe at 2.32 Å (70° apart) and 3 Ba at 3.28 Å. Se3 has 2 Fe at 2.33 Å (69° apart) and 4 Ba (2 at 3.39, 1 at 3.52 and 1 at 3.69 Å). The shortest Ba–Fe distance is 3.83 Å.", "Formation energy: −0.827 eV per atom, from bcc Ba (space group Im-3m), hcp Fe (space group P6_3/mmc, antiferromagnetic in AM05, unlike the real metal; AM05 puts this form 46 meV per atom lower than bcc Fe) and trigonal Se (space group P3_121).", "Magnetism: antiferromagnetic, with no net moment. Spins are opposed in all of the Fe–Fe pairs at 2.64 Å and in half at 2.67 Å. The moments within atomic spheres, whose radii are about 0.4 of each atom's shortest bond and so grow with it, are Fe ±2.06 μB.", "This is the lowest state found from 32 collinear starts. On one structure close to the final one, rougher runs with fewer k-points give the states these energies in meV per Fe, by the share of Fe–Fe pairs that are opposed: this order (all at 2.64 Å, half at 2.67 Å and half at 6.05 Å), −228; all at 2.64 Å, half at 2.67 Å and none at 6.05 Å, −221; all at 2.64 Å, half at 2.67 Å and all at 6.05 Å, −217; all at 2.64 Å, all at 2.67 Å and none at 6.05 Å, −130; parallel, 0. With each relaxed and with the full k-points, this state lies 110 meV per Fe below the state without moments. The list leaves out further states, from −126 up.", "Band gap (AM05): none, or under 0.05 eV, as the valence and conduction bands touch or nearly do. They are at most 0.01 eV apart, and the search goes no further. The density of states at the Fermi level, averaged over about 0.1 eV, is 0.48 per eV per atom."]}, "run_times": {"this_calculation": ["VASP, AM05 single point, 42 runs: from 1.8 min (24 atoms, 54 k-points, light settings) to 2.7 h (48 atoms, 36 k-points, spin-polarised, light settings) on 32 vCPUs, summing to 13 h.", "The learned potential PET-OMat, finite-difference Hessian to precondition DFT's relaxation, 12 runs: from 9 s (24 atoms) to 23 s (48 atoms) on 4 vCPUs, summing to 2.9 min.", "VASP, AM05 relaxation, 12 runs: from 7.5 min (24 atoms, 54 k-points, 4 steps) to 6.6 h (48 atoms, 24 k-points, spin-polarised, 12 steps) on 32 vCPUs, summing to 18 h.", "VASP, AM05 single point with band energies (48 atoms, 48 k-points, bands at 67 k-points, spin-polarised): 3.8 h on 32 vCPUs (Intel Xeon).", "Together these used 1107 vCPU-hours."]}}